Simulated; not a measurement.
{"formula": "La4P2SeBr", "space_group": "P2/m", "property": "plasma frequency and Fermi velocity", "method": {"name": "r²SCAN+rVV10", "program": "The DFT code and BoltzTraP2 26.3.1", "known_error": "In our tests on 28 metals, its plasma frequencies missed the measured ones by 13% in the median and were mostly too high, most of all in the magnets Fe and FeSn, at 1.7 and 2.6 times the measured."}, "notes": ["BoltzTraP2 interpolated the bands from 1853 irreducible k-points. The sums over the Fermi surface are at 300 K, without spin–orbit coupling. The plasma frequency is Drude's, unscreened. All electrons are taken to have one mean free path λ, which isn't calculated. Correlations that make electrons heavier are left out."], "structure": {"cell": {"a": 7.367, "b": 4.251, "c": 7.582, "beta": 108.92}, "sites": [["La", "2m", 0.2508, 0, 0.7748], ["La", "2n", 0.2325, 0.5, 0.2192], ["P", "1a", 0, 0, 0], ["P", "1e", 0.5, 0.5, 0], ["Se", "1f", 0, 0.5, 0.5], ["Br", "1g", 0.5, 0, 0.5]], "relaxed_in": "r²SCAN+rVV10", "starting_structure": "a calculated one from the Alexandria database"}, "values": {"plasma_frequency_eV": 3.29, "rms_fermi_velocity_1e5_m_per_s": 5.29, "resistivity_times_mean_free_path_1e-16_ohm_m2": 25.5, "lowest_plasma_frequency_eV": 2.52, "highest_plasma_frequency_eV": 3.63, "resistivity_times_mean_free_path_along_best_axis_1e-16_ohm_m2": 21.4, "resistivity_times_mean_free_path_along_worst_axis_1e-16_ohm_m2": 39.9}, "ground_state": {"method": "r²SCAN+rVV10", "program": "dft", "energy_above_hull_meV_per_atom": 0, "magnetic_order": "none"}, "notes_on_the_results": {"notes": ["The plasma frequency is 3.63 eV along b, 3.58 at 7° from a and 2.52 at 7° from the normal to the ab plane, with a root mean square of 3.29. On their own k-mesh, these sums have 0.41 states per eV and atom at the Fermi level.", "The resistivity times λ is 21.4 × 10⁻¹⁶ Ω m² along b, 21.9 at 8° from a and 39.9 at 8° from the normal to the ab plane, with a harmonic mean of 25.5."]}, "run_times": {"this_property": ["r²SCAN+rVV10 single point with band energies, 7 runs (8 atoms, 224 k-points): from 11 s (bands at 100 k-points) to 62 s (bands at 1,853 k-points) on 16 vCPUs (Intel Xeon), summing to 3.0 min.", "BoltzTraP2, band interpolation and Boltzmann transport, 4 runs (8 atoms, 4 bands): from 5 s (100 irreducible k-points) to 19 s (1,853 irreducible k-points) on 4 vCPUs, summing to 36 s.", "Together these used 51 vCPU-minutes."]}}